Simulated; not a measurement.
{"formula": "Tl3Ac2UTe6", "space_group": "C2/m", "property": "relaxed structure and formation energy", "method": {"name": "r²SCAN+rVV10", "program": "dft", "known_error": "On compounds of Pa to Cm in our tests, with or without rVV10, it missed over 50 measured formation enthalpies by 0.07 to 0.08 eV per atom and 147 volumes by 2.2% on average."}, "notes": ["A learned potential took the relaxation's first steps, and DFT finished it. No distortion of lower symmetry was looked for, except any that an order of spins or orbitals brings, so the crystal may be unstable against one.", "The values with spin–orbit coupling rest on a further run, with no atom moved and the spins started along c. All the others leave it out. With Pa to Cm we haven't tested the coupling's effect on the formation energy against measurement, and it can differ much between functionals and between programs.", "The hull is built from a list of measured and predicted phases of these elements, in the same method. Most of those were relaxed by a learned potential and then loosely by DFT, which in a few left the potential's cell as it was.", "In our tests the cohesive energies of Th to Cm missed by up to 1 eV per atom.", "Without spin–orbit coupling, which lowers free atoms of Tl, Pb, Bi and Po, the cohesive energy is too high.", "A label such as Tl1 counts that element's sites, in the structure's order.", "The formation energy is relative to hcp Tl, fcc Ac, α-U and trigonal Te.", "Our list of phases has no other structure of this formula, so none was compared.", "A partly filled 5f shell has several states in r²SCAN, and a calculation can end in one that is up to 0.1 eV per atom above the lowest, with another gap and another ranking of the magnetic orders.", "The moments on uranium are the spins alone, without the orbital moment, which opposes the spin and is usually as large or larger. The real moments on uranium, and their order, may be quite different, or they may vanish.", "Actinium and uranium have no stable isotopes, so this crystal is radioactive.", "Its gap is called direct or indirect in the zone of the magnetic cell, which is twice as large as the crystal's primitive cell and folds its bands.", "With moments on an open 5f shell, the gap in r²SCAN+rVV10 was typically one to two thirds of HSE06's in our tests, both without spin–orbit coupling, which may narrow them.", "With spin–orbit coupling a gap in r²SCAN+rVV10 is usually too narrow, so it needn't be nearer the real one than the gap without.", "r²SCAN+rVV10 can choose the wrong magnetic order, or give one to a crystal that really has none."], "caution": "Some of these results are doubtful; see the notes after them.", "values": {"formation_energy_eV_per_atom": -1.159, "energy_above_hull_meV_per_atom": 21, "cohesive_energy_eV_per_atom": 4.14, "band_gap_eV": 0.89, "gap_is_direct": false, "least_direct_gap_eV": 0.93, "density_g_per_cm3": 7.45, "volume_Å3_per_atom": 38.45, "magnetic_order": "antiferromagnetic", "kind_of_order_is_decided_in_this_method": false, "net_moment_μB_per_formula_unit": 0.0, "formation_energy_with_spin_orbit_eV_per_atom": -1.111, "band_gap_with_spin_orbit_eV": 0.74, "dimensions_of_bonding": 3, "is_polar": false, "nearest_neighbours_Å": {"U–Te": 3.19, "Ac–Te": 3.32, "Tl–Te": 3.45}, "neighbours": {"Tl1": "6 Te (4 at 3.45 and 2 at 3.55 Å) [TlTe₆ octahedron, angles 82 to 98°]", "Tl2": "6 Te (2 at 3.45, 2 at 3.46 and 2 at 3.54 Å) [TlTe₆ octahedron, angles 82 to 96°]", "Ac": "6 Te (4 at 3.32 and 2 at 3.33 Å) [AcTe₆ octahedron, angles 85 to 92°]", "U": "6 Te (4 at 3.19 and 2 at 3.21 Å) [UTe₆ octahedron]", "Te1": "1 U at 3.21 Å, 2 Ac at 3.33 Å and 3 Tl (2 at 3.46 and 1 at 3.55 Å)", "Te2": "1 U at 3.19 Å, 2 Ac at 3.32 Å and 3 Tl (2 at 3.45 and 1 at 3.54 Å)"}, "lowest_mixture_of_other_formulas": [{"formula": "TlAc5Te8", "space_group": "I-4", "share_of_atoms": 0.424, "formation_energy_eV_per_atom": -1.781, "structure_is_by_analogy": true}, {"formula": "TlUTe2", "space_group": "R-3m", "share_of_atoms": 0.333, "formation_energy_eV_per_atom": -0.839, "structure_is_from": "OQMD"}, {"formula": "Tl9AcTe6", "space_group": "I4/m", "share_of_atoms": 0.242, "formation_energy_eV_per_atom": -0.598, "structure_is_by_analogy": true}], "energy_above_that_mixture_meV_per_atom": 21}, "structure": {"cell": {"a": 8.139, "b": 14.088, "c": 8.492, "beta": 108.62}, "sites": [["Tl", "2a", 0, 0, 0], ["Tl", "4g", 0, 0.3307, 0], ["Ac", "4h", 0, 0.1662, 0.5], ["U", "2d", 0, 0.5, 0.5], ["Te", "4i", 0.2562, 0, 0.7313], ["Te", "8j", 0.2364, 0.3394, 0.7278]], "relaxed_in": "r²SCAN+rVV10", "before_relaxation": {"source": "a calculated one from the Alexandria database", "space_group": "C2/m", "cell": {"a": 8.158, "b": 14.12, "c": 8.62, "beta": 108.39}, "sites": [["Tl", "2a", 0, 0, 0], ["Tl", "4g", 0, 0.3312, 0], ["Ac", "4h", 0, 0.1662, 0.5], ["U", "2d", 0, 0.5, 0.5], ["Te", "4i", 0.2574, 0, 0.727], ["Te", "8j", 0.2338, 0.3406, 0.7238]]}}, "notes_on_the_results": {"notes": ["Through its 6 Te, each Tl shares edges with 6 Tl, 4 Ac and 2 U, and corners with 4 Ac and 2 U. Through its 6 Te, Ac shares edges with 6 Tl, 3 Ac and 3 U, and corners with 6 Tl. Through its 6 Te, U shares edges with 6 Tl and 6 Ac, and corners with 6 Tl.", "The magnetic order is undecided, since the orders that were compared may have ended in different structures or states.", "Spin–orbit coupling changes the gap by at most a third, and on average narrows the direct gaps by under a third of the least one, so the bands are taken not to be inverted by it. Its band edges weren't searched for again with spin–orbit coupling, so its gap with that may be too wide."]}, "run_times": {"relaxation_and_ground_state": ["The learned potential PET-OMat, first guess at the structure, which DFT may not use (12 atoms): 6 s on 4 vCPUs (AMD EPYC).", "r²SCAN+rVV10 single point, 2 runs (12 atoms): 4.2 min (3×3×3 k-mesh, spin-polarised) and 5.5 min (36 k-points, light settings) on 4 vCPUs (Intel Xeon).", "r²SCAN+rVV10 single point, 9 runs (spin-polarised): from 18 s (12 atoms, 40 k-points, light settings) to 2.2 min (24 atoms, 20 k-points, light settings) on 16 vCPUs, summing to 9.7 min.", "r²SCAN+rVV10 relaxation, with its SCF unconverged, 2 runs (spin-polarised): 2.6 min (12 atoms, 36 k-points, 1 step) and 27 min (24 atoms, 64 k-points, 3 steps) on 16 vCPUs (AMD EPYC).", "r²SCAN+rVV10 relaxation, 3 runs (12 atoms, spin-polarised): from 2.2 min (100 k-points, 4 steps) to 9.1 min (36 k-points, 8 steps) on 16 vCPUs, summing to 16 min.", "r²SCAN+rVV10 relaxation (24 atoms, 64 k-points, spin-polarised, 4 steps): 51 min on 32 vCPUs (Intel Xeon).", "r²SCAN+rVV10 single point with band energies, 4 runs (24 atoms, spin-polarised): from 2.3 min (18 k-points, bands at 12 k-points) to 14 min (64 k-points, bands at 116 k-points) on 16 vCPUs, summing to 34 min.", "r²SCAN+rVV10+SOC single point with band energies, with its SCF unconverged (24 atoms, 18 k-points, bands at 12 k-points): 85 min on 16 vCPUs (Intel Xeon).", "r²SCAN+rVV10+SOC single point with band energies (24 atoms, 18 k-points, bands at 12 k-points): 51 min on 32 vCPUs (Intel Xeon).", "Together these used 102 vCPU-hours."]}}